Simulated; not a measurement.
{"formula": "YMgPd2In4", "space_group": "Amm2", "property": "electric field gradients and quadrupole couplings", "method": {"name": "r²SCAN", "program": "our DFT code", "known_error": "In our tests on 74 crystals, 83 quadrupole couplings of various elements lay typically 10% from the measured ones, and within 25% four times in five, though small ones can be far off."}, "notes": ["The gradients are for atoms at rest. Vzz is the tensor's principal value of largest size. A coupling is the size of eQVzz/h, for the isotope's tabulated quadrupole moment Q (Stone, IAEA, INDC(NDS)-0833, 2021). A site's number counts its element's sites in the structure's order.", "Spin–orbit coupling is left out, which can move the gradients at and beside In. In our tests it moved some heavy elements' by next to nothing, and Bi's in Bi₂Se₃ by over half."], "caution": "Some of these results are doubtful; see the notes after them.", "structure": {"cell": {"a": 7.628, "b": 4.39, "c": 10.251}, "sites": [["Y", "2a", 0, 0, 0], ["Mg", "2b", 0.5, 0, 0.1362], ["Pd", "2a", 0, 0, 0.2833], ["Pd", "2b", 0.5, 0, 0.8598], ["In", "4c", 0.2058, 0, 0.708], ["In", "4c", 0.3037, 0, 0.4271]], "relaxed_in": "r²SCAN", "starting_structure": "a calculated one from the Open Quantum Materials Database"}, "values": {"sites": {"Y": {"Vzz_1e21_V_per_m2": 7.6, "asymmetry": 0.78}, "Mg": {"Vzz_1e21_V_per_m2": -1.09, "asymmetry": 0.75, "isotope": "25Mg", "quadrupole_coupling_size_MHz": 5.24, "highest_NQR_line_MHz": 1.44}, "Pd1": {"Vzz_1e21_V_per_m2": -3.82, "asymmetry": 1.0, "isotope": "105Pd", "quadrupole_coupling_size_MHz": 61.0, "highest_NQR_line_MHz": 16.2}, "Pd2": {"Vzz_1e21_V_per_m2": -2.6, "asymmetry": 0.51, "isotope": "105Pd", "quadrupole_coupling_size_MHz": 41.5, "highest_NQR_line_MHz": 11.9}, "In1": {"Vzz_1e21_V_per_m2": 3.77, "asymmetry": 0.24, "Vzz_axis": "towards a neighbouring In", "isotope": "115In", "quadrupole_coupling_size_MHz": 70.3, "highest_NQR_line_MHz": 11.7}, "In2": {"Vzz_1e21_V_per_m2": 10.5, "asymmetry": 0.33, "Vzz_axis": "at 50° to its shortest bond (to Pd)", "isotope": "115In", "quadrupole_coupling_size_MHz": 196, "highest_NQR_line_MHz": 32.3}}}, "ground_state": {"method": "r²SCAN", "program": "our DFT code", "energy_above_hull_meV_per_atom": 29, "magnetic_order": "none"}, "notes_on_the_results": {"notes": ["By Löwdin's projections, In1's p orbital along the axis of Vzz holds 0.76 electrons, and the two across it 0.82 each on average; In2's p orbital along the axis of Vzz holds 0.72 electrons, and the two across it 0.84 each on average. These counts move charge from anions to cations, so they compare only between sites with like neighbours, and to about 0.03 electron. In our tests an imbalance of under 0.2 electron followed the gradient poorly.", "The gradient at Pd1 and Pd2 is what is left of large parts that cancel. In our repeats of gradients over 0.3 × 10²¹ V/m² that passed our other checks, our DFT code's and VASP's sizes differed by over a quarter at 3 of 36 sites of Pd and 12 of 55 of Pt.", "At Y, Mg, Pd1 and Pd2, a coarser mesh of k-points may change the gradient by up to a quarter, or by 0.04 × 10²¹ V/m² where it is small.", "Where the asymmetry is near 1, Vzz's sign and axis say little."]}, "run_times": {"this_property": ["Our DFT code, r²SCAN single point with electric field gradients, 2 runs (8 atoms): 19 s (1,344 k-points) and 41 s (2,240 k-points) on 16 vCPUs.", "Our DFT code, r²SCAN single point (8 atoms, 540 k-points): 36 s on 4 vCPUs (AMD EPYC).", "Together these used 18 vCPU-minutes."]}}